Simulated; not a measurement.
{"formula": "Ta2VPd9", "space_group": "P4/mmm", "property": "Bader charges", "method": {"name": "r²SCAN, with Bader's analysis of the density", "program": "our DFT code", "known_error": "In our tests on over 100 crystals, our DFT code's and VASP's mean charges of an element differed by 0.01 e in the median, and by about 0.3 e at most, in perchlorates, where our DFT code's match a calculation with all the electrons."}, "notes": ["A Bader charge is not an oxidation state: in a salt it's usually smaller, and in an alloy it also counts how the atoms share the space.", "Our own script averages the atoms' charges, and gives any maximum of the density on a bond between two like atoms of a non-metal or metalloid to those atoms.", "Electrons between the atoms, as in an electride, count as an atom's unless the density has a maximum there.", "The values leave out spin–orbit coupling.", "The remaining notes are on the crystal's structure and ground state.", "r²SCAN can give a metal moments that are too large, or that the real one lacks, and can choose the wrong order."], "values": {"mean_charges_e": {"Ta": 1.6, "V": 1.15, "Pd": -0.48}, "mean_basin_volumes_Å3": {"Ta": 13.0, "V": 10.9, "Pd": 16.1}}, "structure": {"cell": {"a": 3.936, "c": 11.751}, "sites": [["Ta", "2g", 0, 0, 0.3262], ["V", "1a", 0, 0, 0], ["Pd", "1c", 0.5, 0.5, 0], ["Pd", "2e", 0, 0.5, 0.5], ["Pd", "2h", 0.5, 0.5, 0.3369], ["Pd", "4i", 0, 0.5, 0.1703]], "relaxed_in": "r²SCAN", "starting_structure": "a calculated one from the Alexandria database"}, "ground_state": {"method": "r²SCAN", "program": "our DFT code", "energy_above_hull_meV_per_atom": 41, "magnetic_order": "antiferromagnetic"}, "run_times": {"this_property": ["Our DFT code, r²SCAN single point with Bader charges (24 atoms, 243 k-points, spin-polarised): 80 s on 16 vCPUs (Intel Xeon)."]}}